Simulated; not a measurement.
{"formula": "V2O5", "space_group": "Pnma", "property": "infrared spectrum", "method": {"name": "r²SCAN+rVV10, from the harmonic vibrations at Γ and the Born charges, with the response to a field in r²SCAN", "program": "dft", "known_error": "In our tests of r²SCAN on 200 measured infrared and Raman lines of 41 crystals, half of the frequencies were within 1.6% and nine in ten within 7%, soft ones worst, but no intensity was compared with a measurement."}, "notes": ["By symmetry, the optical modes are 14Ag + 7B1g + 14B2g + 7B3g, seen in Raman spectra alone; 13B1u + 6B2u + 13B3u, seen in infrared spectra alone; and 7Au, seen in neither.", "The lines are at their harmonic, transverse frequencies. Stability away from Γ wasn't calculated. Intensities are areas, averaged over directions and for a mole of the formula as it's written. A relative one has the largest as 100, and is null where symmetry forbids the line. Brackets give the direction of the field that is absorbed. Only the main shares of the kinetic energy are given. A line with no motion named may still stretch bonds.", "The remaining notes are on the crystal's structure and ground state.", "In our tests on thirteen oxides of pentavalent V, the gap in r²SCAN was from 13% narrower than the measured one to 30% wider, and more often wider."], "caution": "The crystal's structure or ground state is in some doubt; see the notes after the results.", "values": {"infrared_active_lines": 32, "strongest_line_cm-1": 514, "its_intensity_km_per_mol": 2555, "total_intensity_km_per_mol": 9667, "highest_polar_longitudinal_frequency_cm-1": 1111, "lines": [{"frequency_cm-1": 58, "symmetry": "B3u (∥ a)", "relative_intensity": 0, "raman_active": false, "kinetic_energy": "O 52%, V 48%"}, {"frequency_cm-1": 61, "symmetry": "B1u (∥ c)", "relative_intensity": 0, "raman_active": false, "kinetic_energy": "V 53%, O 47%"}, {"frequency_cm-1": 66, "symmetry": "Au", "relative_intensity": null, "raman_active": false, "kinetic_energy": "V 64%, O 36%"}, {"frequency_cm-1": 74, "symmetry": "Au", "relative_intensity": null, "raman_active": false, "kinetic_energy": "V 63%, O 37%"}, {"frequency_cm-1": 86, "symmetry": "B3u (∥ a)", "relative_intensity": 0, "raman_active": false, "kinetic_energy": "V 60%, O 40%"}, {"frequency_cm-1": 93, "symmetry": "Ag", "relative_intensity": null, "raman_active": true, "kinetic_energy": "V 55%, O 45%"}, {"frequency_cm-1": 98, "symmetry": "B2u (∥ b)", "relative_intensity": 0, "raman_active": false, "kinetic_energy": "V 71%, O 29%"}, {"frequency_cm-1": 98, "symmetry": "B1u (∥ c)", "relative_intensity": 0, "raman_active": false, "kinetic_energy": "O 72%, V 28%"}, {"frequency_cm-1": 98, "symmetry": "B3u (∥ a)", "relative_intensity": 0, "raman_active": false, "kinetic_energy": "O 70%, V 30%"}, {"frequency_cm-1": 107, "symmetry": "B1u (∥ c)", "relative_intensity": 0, "raman_active": false, "kinetic_energy": "V 57%, O 43%"}, {"frequency_cm-1": 110, "symmetry": "B2g", "relative_intensity": null, "raman_active": true, "kinetic_energy": "V 52%, O 48%"}, {"frequency_cm-1": 131, "symmetry": "Ag", "relative_intensity": null, "raman_active": true, "kinetic_energy": "O 56%, V 44%"}, {"frequency_cm-1": 144, "symmetry": "B1g", "relative_intensity": null, "raman_active": true, "kinetic_energy": "V 65%, O 35%"}, {"frequency_cm-1": 146, "symmetry": "B3g", "relative_intensity": null, "raman_active": true, "kinetic_energy": "V 67%, O 33%"}, {"frequency_cm-1": 158, "symmetry": "B1g", "relative_intensity": null, "raman_active": true, "kinetic_energy": "V 68%, O 32%"}, {"frequency_cm-1": 159, "symmetry": "B3g", "relative_intensity": null, "raman_active": true, "kinetic_energy": "V 67%, O 33%"}, {"frequency_cm-1": 160, "symmetry": "B2g", "relative_intensity": null, "raman_active": true, "kinetic_energy": "O 58%, V 42%"}, {"frequency_cm-1": 171, "symmetry": "Ag", "relative_intensity": null, "raman_active": true, "kinetic_energy": "O 73%, V 27%"}, {"frequency_cm-1": 171, "symmetry": "B2g", "relative_intensity": null, "raman_active": true, "kinetic_energy": "O 72%, V 28%"}, {"frequency_cm-1": 194, "symmetry": "Ag", "relative_intensity": null, "raman_active": true, "kinetic_energy": "O 74%, V 26%"}, {"frequency_cm-1": 216, "symmetry": "B2g", "relative_intensity": null, "raman_active": true, "kinetic_energy": "O 69%, V 31%"}, {"frequency_cm-1": 220, "symmetry": "Au", "relative_intensity": null, "raman_active": false, "kinetic_energy": "O 95%"}, {"frequency_cm-1": 229, "symmetry": "B2u (∥ b)", "relative_intensity": 12, "raman_active": false, "kinetic_energy": "O 97%"}, {"frequency_cm-1": 237, "symmetry": "B1g", "relative_intensity": null, "raman_active": true, "kinetic_energy": "O 95%"}, {"frequency_cm-1": 242, "symmetry": "B3g", "relative_intensity": null, "raman_active": true, "kinetic_energy": "O 99%"}, {"frequency_cm-1": 252, "symmetry": "B1u (∥ c)", "relative_intensity": 0, "raman_active": false, "kinetic_energy": "O 88%"}, {"frequency_cm-1": 267, "symmetry": "Au", "relative_intensity": null, "raman_active": false, "kinetic_energy": "O 84%, V 16%"}, {"frequency_cm-1": 269, "symmetry": "B3u (∥ a)", "relative_intensity": 0, "raman_active": false, "kinetic_energy": "O 86%"}, {"frequency_cm-1": 270, "symmetry": "B2u (∥ b)", "relative_intensity": 8, "raman_active": false, "kinetic_energy": "O 85%, V 15%"}, {"frequency_cm-1": 274, "symmetry": "B3g", "relative_intensity": null, "raman_active": true, "kinetic_energy": "O 71%, V 29%"}, {"frequency_cm-1": 275, "symmetry": "B1g", "relative_intensity": null, "raman_active": true, "kinetic_energy": "O 72%, V 28%"}, {"frequency_cm-1": 276, "symmetry": "B1u (∥ c)", "relative_intensity": 0, "raman_active": false, "kinetic_energy": "O 84%, V 16%"}, {"frequency_cm-1": 278, "symmetry": "B3u (∥ a)", "relative_intensity": 0, "raman_active": false, "kinetic_energy": "O 82%, V 18%"}, {"frequency_cm-1": 284, "symmetry": "B2u (∥ b)", "relative_intensity": 10, "raman_active": false, "kinetic_energy": "O 78%, V 22%"}, {"frequency_cm-1": 286, "symmetry": "B2g", "relative_intensity": null, "raman_active": true, "kinetic_energy": "O 76%, V 24%"}, {"frequency_cm-1": 288, "symmetry": "B3g", "relative_intensity": null, "raman_active": true, "kinetic_energy": "O 70%, V 30%"}, {"frequency_cm-1": 291, "symmetry": "Au", "relative_intensity": null, "raman_active": false, "kinetic_energy": "O 79%, V 21%"}, {"frequency_cm-1": 291, "symmetry": "B1g", "relative_intensity": null, "raman_active": true, "kinetic_energy": "O 72%, V 28%"}, {"frequency_cm-1": 294, "symmetry": "Ag", "relative_intensity": null, "raman_active": true, "kinetic_energy": "O 82%, V 18%"}, {"frequency_cm-1": 310, "symmetry": "Ag", "relative_intensity": null, "raman_active": true, "kinetic_energy": "O 88%"}, {"frequency_cm-1": 312, "symmetry": "B2g", "relative_intensity": null, "raman_active": true, "kinetic_energy": "O 89%"}, {"frequency_cm-1": 342, "symmetry": "B2g", "relative_intensity": null, "raman_active": true, "kinetic_energy": "V 51%, O 49%"}, {"frequency_cm-1": 363, "symmetry": "Ag", "relative_intensity": null, "raman_active": true, "kinetic_energy": "V 53%, O 47%"}, {"frequency_cm-1": 363, "symmetry": "B3u (∥ a)", "relative_intensity": 17, "raman_active": false, "kinetic_energy": "O 75%, V 25%"}, {"frequency_cm-1": 370, "symmetry": "B1u (∥ c)", "relative_intensity": 2, "raman_active": false, "kinetic_energy": "O 70%, V 30%"}, {"frequency_cm-1": 395, "symmetry": "B1u (∥ c)", "relative_intensity": 1, "raman_active": false, "kinetic_energy": "O 85%"}, {"frequency_cm-1": 400, "symmetry": "Ag", "relative_intensity": null, "raman_active": true, "kinetic_energy": "V 55%, O 45%"}, {"frequency_cm-1": 406, "symmetry": "B3u (∥ a)", "relative_intensity": 14, "raman_active": false, "kinetic_energy": "O 89%"}, {"frequency_cm-1": 407, "symmetry": "B2g", "relative_intensity": null, "raman_active": true, "kinetic_energy": "V 55%, O 45%"}, {"frequency_cm-1": 420, "symmetry": "B3u (∥ a)", "relative_intensity": 73, "raman_active": false, "kinetic_energy": "O 74%, V 26%"}, {"frequency_cm-1": 428, "symmetry": "B1u (∥ c)", "relative_intensity": 0, "raman_active": false, "kinetic_energy": "O 77%, V 23%"}, {"frequency_cm-1": 492, "symmetry": "B2u (∥ b)", "relative_intensity": 48, "raman_active": false, "kinetic_energy": "O 84%, V 16%", "motion": "stretches V–O"}, {"frequency_cm-1": 493, "symmetry": "Au", "relative_intensity": null, "raman_active": false, "kinetic_energy": "O 85%, V 15%", "motion": "stretches V–O"}, {"frequency_cm-1": 502, "symmetry": "Ag", "relative_intensity": null, "raman_active": true, "kinetic_energy": "O 99%"}, {"frequency_cm-1": 504, "symmetry": "B2g", "relative_intensity": null, "raman_active": true, "kinetic_energy": "O 99%"}, {"frequency_cm-1": 514, "symmetry": "Au", "relative_intensity": null, "raman_active": false, "kinetic_energy": "O 84%, V 16%", "motion": "stretches V–O"}, {"frequency_cm-1": 514, "symmetry": "B2u (∥ b)", "relative_intensity": 100, "raman_active": false, "kinetic_energy": "O 84%, V 16%", "motion": "stretches V–O"}, {"frequency_cm-1": 543, "symmetry": "Ag", "relative_intensity": null, "raman_active": true, "kinetic_energy": "O 99%"}, {"frequency_cm-1": 544, "symmetry": "B2g", "relative_intensity": null, "raman_active": true, "kinetic_energy": "O 99%"}, {"frequency_cm-1": 560, "symmetry": "B3u (∥ a)", "relative_intensity": 1, "raman_active": false, "kinetic_energy": "O 92%"}, {"frequency_cm-1": 572, "symmetry": "B1u (∥ c)", "relative_intensity": 0, "raman_active": false, "kinetic_energy": "O 91%"}, {"frequency_cm-1": 628, "symmetry": "Ag", "relative_intensity": null, "raman_active": true, "kinetic_energy": "O 63%, V 37%", "motion": "stretches V–O"}, {"frequency_cm-1": 641, "symmetry": "B2g", "relative_intensity": null, "raman_active": true, "kinetic_energy": "O 62%, V 38%", "motion": "stretches V–O"}, {"frequency_cm-1": 652, "symmetry": "B3u (∥ a)", "relative_intensity": 0, "raman_active": false, "kinetic_energy": "O 54%, V 46%"}, {"frequency_cm-1": 655, "symmetry": "B1u (∥ c)", "relative_intensity": 12, "raman_active": false, "kinetic_energy": "O 58%, V 42%"}, {"frequency_cm-1": 700, "symmetry": "B3g", "relative_intensity": null, "raman_active": true, "kinetic_energy": "O 97%", "motion": "stretches V–O"}, {"frequency_cm-1": 700, "symmetry": "B1g", "relative_intensity": null, "raman_active": true, "kinetic_energy": "O 97%", "motion": "stretches V–O"}, {"frequency_cm-1": 729, "symmetry": "B3g", "relative_intensity": null, "raman_active": true, "kinetic_energy": "O 97%", "motion": "stretches V–O"}, {"frequency_cm-1": 729, "symmetry": "B1g", "relative_intensity": null, "raman_active": true, "kinetic_energy": "O 97%", "motion": "stretches V–O"}, {"frequency_cm-1": 759, "symmetry": "B3u (∥ a)", "relative_intensity": 42, "raman_active": false, "kinetic_energy": "O 92%", "motion": "stretches V–O"}, {"frequency_cm-1": 759, "symmetry": "B1u (∥ c)", "relative_intensity": 2, "raman_active": false, "kinetic_energy": "O 91%", "motion": "stretches V–O"}, {"frequency_cm-1": 780, "symmetry": "Ag", "relative_intensity": null, "raman_active": true, "kinetic_energy": "O 80%, V 20%", "motion": "stretches V–O"}, {"frequency_cm-1": 862, "symmetry": "B2g", "relative_intensity": null, "raman_active": true, "kinetic_energy": "O 83%, V 17%", "motion": "stretches V–O"}, {"frequency_cm-1": 1037, "symmetry": "B3u (∥ a)", "relative_intensity": 9, "raman_active": false, "kinetic_energy": "O 77%, V 23%", "motion": "stretches V–O"}, {"frequency_cm-1": 1059, "symmetry": "Ag", "relative_intensity": null, "raman_active": true, "kinetic_energy": "O 76%, V 24%", "motion": "stretches V–O"}, {"frequency_cm-1": 1060, "symmetry": "B1u (∥ c)", "relative_intensity": 24, "raman_active": false, "kinetic_energy": "O 75%, V 25%", "motion": "stretches V–O"}, {"frequency_cm-1": 1071, "symmetry": "B2g", "relative_intensity": null, "raman_active": true, "kinetic_energy": "O 75%, V 25%", "motion": "stretches V–O"}, {"frequency_cm-1": 1076, "symmetry": "B1u (∥ c)", "relative_intensity": 0, "raman_active": false, "kinetic_energy": "O 74%, V 26%", "motion": "stretches V–O"}, {"frequency_cm-1": 1086, "symmetry": "Ag", "relative_intensity": null, "raman_active": true, "kinetic_energy": "O 76%, V 24%", "motion": "stretches V–O"}, {"frequency_cm-1": 1096, "symmetry": "B3u (∥ a)", "relative_intensity": 0, "raman_active": false, "kinetic_energy": "O 73%, V 27%", "motion": "stretches V–O"}, {"frequency_cm-1": 1104, "symmetry": "B2g", "relative_intensity": null, "raman_active": true, "kinetic_energy": "O 75%, V 25%", "motion": "stretches V–O"}]}, "structure": {"cell": {"a": 9.897, "b": 3.555, "c": 9.849}, "sites": [["V", "4c", 0.0703, 0.25, 0.1064], ["V", "4c", 0.374, 0.25, 0.0168], ["O", "4c", 0.0711, 0.25, 0.5372], ["O", "4c", 0.2441, 0.25, 0.1437], ["O", "4c", 0.2882, 0.25, 0.8826], ["O", "4c", 0.4359, 0.25, 0.544], ["O", "4c", 0.4955, 0.25, 0.2523]], "relaxed_in": "r²SCAN+rVV10", "starting_structure": "a calculated one from the Materials Project"}, "ground_state": {"method": "r²SCAN+rVV10", "program": "dft", "energy_above_hull_meV_per_atom": 26, "magnetic_order": "none"}, "notes_on_the_results": {"notes": ["The Born charges, as means over directions and each element's atoms, are 5.00 for V and −2.00 for O.", "The remaining notes are on the crystal's structure and ground state.", "The crystal lies 26 meV per atom above another structure of this formula, one from our own calculations in space group P4/n."]}, "run_times": {"this_property": ["r²SCAN+rVV10 finite-difference Γ-point phonons with their ground state (28 atoms, 40 k-points): 3.1 min on 16 vCPUs (AMD EPYC).", "r²SCAN DFPT permittivity and Born charges with their ground state (28 atoms, 40 k-points, further k-points of its own for the field's response): 21 s on 16 vCPUs (AMD EPYC).", "Together these used 56 vCPU-minutes."]}}